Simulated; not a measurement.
{"formula": "NaCo2O4", "space_group": "Pmmn", "property": "band gap and magnetic moments under pressure", "method": {"name": "r²SCAN+U (U = 2.3 eV on Co), from cells of slightly less and more volume with the shape and atoms relaxed, at 0 K", "program": "dft", "known_error": "In our tests of r²SCAN on nine mostly stiff crystals without moments, the gap's dE/d ln V was on average 1.0 eV from the measured one and its dE/dP 7 meV per GPa, though a soft crystal's error per GPa can be many times that, and those tests say nothing of a magnet's slopes."}, "notes": ["The remaining notes are on the crystal's structure and ground state.", "In our tests on oxides, the gap in r²SCAN with a U missed measured ones by 0.5 eV on average, and was about as often too wide as too narrow.", "r²SCAN+U can choose the wrong magnetic order, or give one to a crystal that really has none."], "caution": "Some of these results are doubtful; see the notes after them.", "structure": {"origin_choice": 2, "cell": {"a": 5.625, "b": 11.051, "c": 4.845}, "sites": [["Na", "2a", 0.25, 0.25, 0.1551], ["Na", "2b", 0.25, 0.75, 0.4821], ["Co", "4c", 0, 0, 0], ["Co", "4e", 0.25, 0.0026, 0.5015], ["O", "4e", 0.25, 0.0882, 0.8401], ["O", "4e", 0.25, 0.5857, 0.1667], ["O", "8g", 0.0014, 0.5892, 0.6708]], "relaxed_in": "r²SCAN+U (U = 2.3 eV on Co)", "starting_structure": "a calculated one from the Materials Project"}, "values": {"gap_slope_with_pressure_meV_per_GPa": -6.0, "gap_slope_with_log_volume_eV": 0.53, "least_direct_gap_slope_with_log_volume_eV": 0.53, "log_moment_slope_with_log_volume": 1.11, "hydrostatic_bulk_modulus_GPa": 87.5}, "ground_state": {"method": "r²SCAN+U", "program": "dft", "energy_above_hull_meV_per_atom": 0, "band_gap_eV": 1.32, "magnetic_order": "antiferromagnetic"}, "notes_on_the_results": {"notes": ["With 2% less and more volume (steps of 0.02 in ln V), and the shape and atoms relaxed, in the same magnetic order, the pressure changes by +1.84 and −1.66 GPa, which is a bulk modulus of 87.5 GPa. Each 1% of volume changes a by 0.19%, b by 0.64% and c by 0.17%.", "The r²SCAN+U gap changes by −12 meV when squeezed and by +9 meV when stretched, so dE/d ln V is 0.53 eV and dE/dP is −6.0 meV per GPa.", "The gap stays direct, so the least direct gap has nearly the same slope.", "The integral of the spin density's size, which is 0.23 μB per atom, changes by −2.14% when squeezed and by +2.28% when stretched, so d ln m/d ln V is 1.11.", "A slope of under 1 eV in the volume is within the method's error, so even its sign is unsure."]}, "run_times": {"this_property": ["r²SCAN+U relaxation in a fixed cell, 6 runs (56 atoms, 72 k-points, spin-polarised): from 75 s (1 step) to 3.1 min (4 steps) on 16 vCPUs, summing to 13 min.", "r²SCAN+U single point with band energies, 3 runs (56 atoms, 72 k-points, bands at 68 k-points, spin-polarised): 1.8 to 2.2 min each on 16 vCPUs (AMD EPYC), summing to 6.0 min.", "Together these used 5.2 vCPU-hours."]}}